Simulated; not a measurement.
{"formula": "PbCo2Cl6", "space_group": "C2/m", "property": "relaxed structure and formation energy", "method": {"name": "r²SCAN+U+rVV10 (U = 2.3 eV on Co)", "program": "dft", "known_error": "On oxides and halides with a U in our tests, it missed measured formation enthalpies by 0.03 eV per atom and volumes by 2% on average. Its competing phases and elements may have used any of our builds. Put on one zero, their energies agreed within 0.13 meV per atom in nine of ten, but about one magnetic run in fifty ended in another state."}, "notes": ["A learned potential took the relaxation's first steps, and DFT finished it. No distortion of lower symmetry was looked for, except any that an order of spins or orbitals brings, so the crystal may be unstable against one.", "The values with spin–orbit coupling rest on a further run, with no atom moved and the spins started along c. All the others leave it out. In our tests on four compounds of Pb, formation energies lay 0.12 eV per atom below measured enthalpies on average without the coupling, and 0.03 below with it.", "The hull is built from a list of measured and predicted phases of these elements, in the same method. Most of those were relaxed by a learned potential and then loosely by DFT, which in a few left the potential's cell as it was.", "The energies of the metals with a U, and of O₂, F₂ and Cl₂, each have a shift that is fitted to measured formation enthalpies.", "A label such as Cl1 counts that element's sites, in the structure's order.", "The formation energy is relative to fcc Pb, Co's fitted energy and Cl₂'s fitted energy.", "Our list of phases has no other structure of this formula, so none was compared.", "Its gap is called direct or indirect in the zone of the magnetic cell, which is twice as large as the crystal's primitive cell and folds its bands.", "In our tests on five chlorides and bromides, the gap in r²SCAN with a U was up to 1.5 eV too narrow.", "With spin–orbit coupling a gap in r²SCAN+U+rVV10 is usually too narrow, so it needn't be nearer the real one than the gap without.", "r²SCAN+U+rVV10 can choose the wrong magnetic order, or give one to a crystal that really has none."], "caution": "Some of these results are doubtful; see the notes after them.", "structure": {"cell": {"a": 12.714, "b": 3.894, "c": 9.991, "beta": 91.47}, "sites": [["Pb", "2a", 0, 0, 0], ["Co", "4i", 0.271, 0, 0.2935], ["Cl", "4i", 0.0959, 0, 0.2596], ["Cl", "4i", 0.1693, 0, 0.6068], ["Cl", "4i", 0.3475, 0, 0.084]], "relaxed_in": "r²SCAN+U+rVV10 (U = 2.3 eV on Co)", "before_relaxation": {"source": "a calculated one from the Alexandria database", "space_group": "C2/m", "cell": {"a": 13.096, "b": 3.861, "c": 10.823, "beta": 97.21}, "sites": [["Pb", "2a", 0, 0, 0], ["Co", "4i", 0.2911, 0, 0.2737], ["Cl", "4i", 0.1204, 0, 0.2414], ["Cl", "4i", 0.1537, 0, 0.6247], ["Cl", "4i", 0.3587, 0, 0.0877]]}}, "values": {"formation_energy_eV_per_atom": -1.055, "energy_above_hull_meV_per_atom": 115, "band_gap_eV": 3.07, "gap_is_direct": false, "least_direct_gap_eV": 3.12, "density_g_per_cm3": 3.61, "volume_Å3_per_atom": 27.47, "magnetic_order": "antiferromagnetic", "kind_of_order_is_decided_in_this_method": true, "net_moment_μB_per_formula_unit": 0.0, "formation_energy_with_spin_orbit_eV_per_atom": -1.02, "band_gap_with_spin_orbit_eV": 2.93, "dimensions_of_bonding": 2, "is_polar": false, "nearest_neighbours_Å": {"Co–Cl": 2.24, "Pb–Cl": 2.84}, "neighbours": {"Pb": "6 Cl (2 at 2.84 and 4 at 2.89 Å) [PbCl₆ octahedron, angles 85 to 95°]", "Co": "4 Cl (1 at 2.24, 2 at 2.31 and 1 at 2.33 Å) [CoCl₄ tetrahedron, angles 104 to 115°]", "Cl1": "1 Co at 2.24 Å and 1 Pb at 2.84 Å (Co–Cl–Pb 123°)", "Cl2": "2 Co at 2.31 Å (115° apart)", "Cl3": "1 Co at 2.33 Å and 2 Pb at 2.89 Å"}, "shortest_distances_of_other_pairs_Å": {"Pb–Pb": 3.89, "Co–Co": 3.89}, "lowest_mixture_of_other_formulas": [{"formula": "CoCl2", "space_group": "R-3m", "share_of_atoms": 0.667, "formation_energy_eV_per_atom": -1.06, "structure_is_from": "the Materials Project"}, {"formula": "PbCl2", "space_group": "Pnma", "share_of_atoms": 0.333, "formation_energy_eV_per_atom": -1.389, "structure_is_from": "the Materials Project"}], "energy_above_that_mixture_meV_per_atom": 115}, "notes_on_the_results": {"notes": ["Through its 6 Cl, Pb shares edges with 2 Pb, and corners with 6 Co. Through its 4 Cl, Co shares corners with 3 Pb and 2 Co (Co–Cl–Co 115°).", "The strongest bonds, judged by their lengths, form layers, and the shortest contact between those is Co–Cl at 3.42 Å.", "Occupations of the d shells' natural orbitals, out of 1 for each spin, with U = 2.3 eV on Co: Co, majority 1.00 × 4, 0.99 and minority 0.99 × 2, 0.12, 0.10 × 2.", "The electrons with a U may settle in several states, and this is the lowest that a search found in this cell."]}, "run_times": {"relaxation_and_ground_state": ["The learned potential PET-OMat, first guess at the structure, which DFT may not use (9 atoms): 9 s on 4 vCPUs (Intel Xeon).", "r²SCAN+U+rVV10 single point, 14 runs: from 11 s (9 atoms, 24 k-points, spin-polarised, light settings) to 37 s (9 atoms, 40 k-points, spin-polarised) on 4 vCPUs (Intel Xeon), summing to 5.7 min.", "r²SCAN+U+rVV10 single point, 10 runs (spin-polarised, light settings): from 8 s (18 atoms, 48 k-points) to 28 s (18 atoms, 12 k-points) on 16 vCPUs, summing to 2.3 min.", "r²SCAN+U+rVV10 search for the lowest filling of the orbitals, 2 runs (spin-polarised, light settings): 46 s (18 atoms, 8 k-points) and 2.8 min (9 atoms, 15 k-points) on 4 vCPUs (Intel Xeon).", "r²SCAN+U+rVV10 relaxation, 5 runs (spin-polarised): from 8 s (9 atoms, 192 k-points, 2 steps) to 85 s (9 atoms, 40 k-points, 9 steps) on 16 vCPUs, summing to 3.7 min.", "r²SCAN+U+rVV10 single point with band energies, 3 runs (18 atoms, spin-polarised): from 16 s (12 k-points, bands at 14 k-points) to 81 s (96 k-points, bands at 110 k-points) on 16 vCPUs (Intel Xeon), summing to 2.7 min.", "r²SCAN+U+rVV10+SOC single point with band energies, 2 runs (18 atoms, 12 k-points): 83 s (bands at 14 k-points) and 83 s (with a search for the band edges over many further k-points) on 16 vCPUs (Intel Xeon).", "Together these used 3.7 vCPU-hours."]}}